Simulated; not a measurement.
{"formula": "PtCu5", "space_group": "C2/m", "property": "plasma frequency and Fermi velocity", "method": {"name": "r²SCAN", "program": "The DFT code and BoltzTraP2 26.3.1", "known_error": "In our tests on 28 metals, its plasma frequencies missed the measured ones by 13% in the median and were mostly too high, most of all in the magnets Fe and FeSn, at 1.7 and 2.6 times the measured."}, "notes": ["BoltzTraP2 interpolated the bands from 854 irreducible k-points. The sums over the Fermi surface are at 300 K, without spin–orbit coupling. The plasma frequency is Drude's, unscreened. All electrons are taken to have one mean free path λ, which isn't calculated. Correlations that make electrons heavier are left out."], "values": {"plasma_frequency_eV": 6.54, "rms_fermi_velocity_1e5_m_per_s": 8.12, "resistivity_times_mean_free_path_1e-16_ohm_m2": 9.71, "lowest_plasma_frequency_eV": 6.11, "highest_plasma_frequency_eV": 7.14, "resistivity_times_mean_free_path_along_best_axis_1e-16_ohm_m2": 8.37, "resistivity_times_mean_free_path_along_worst_axis_1e-16_ohm_m2": 10.6}, "structure": {"cell": {"a": 8.102, "b": 3.674, "c": 5.164, "beta": 108.05}, "sites": [["Pt", "2a", 0, 0, 0], ["Cu", "2c", 0, 0, 0.5], ["Cu", "4i", 0.3295, 0, 0.6606], ["Cu", "4i", 0.3346, 0, 0.1751]], "relaxed_in": "r²SCAN", "starting_structure": "a calculated one from the Alexandria database"}, "ground_state": {"method": "r²SCAN", "program": "dft", "energy_above_hull_meV_per_atom": 10, "magnetic_order": "none"}, "notes_on_the_results": {"notes": ["The plasma frequency is 7.14 eV at 3° from [10−1], 6.31 along b and 6.11 at 24° from the normal to the ab plane, with a root mean square of 6.54. On their own k-mesh, these sums have 0.30 states per eV and atom at the Fermi level.", "The resistivity times λ is 8.37 × 10⁻¹⁶ Ω m² at 3° from [10−1], 10.4 along b and 10.6 at 23° from [101], with a harmonic mean of 9.71."]}, "run_times": {"this_property": ["r²SCAN single point with band energies (6 atoms, 672 k-points, bands at 262 k-points): 27 s on 4 vCPUs (AMD EPYC).", "r²SCAN single point with band energies, 2 runs (6 atoms, 672 k-points): 11 s (bands at 320 k-points) and 18 s (bands at 854 k-points) on 16 vCPUs.", "BoltzTraP2, band interpolation and Boltzmann transport, 2 runs (6 atoms): 6 s (3 bands, 262 irreducible k-points) and 7 s (4 bands, 854 irreducible k-points) on 4 vCPUs (AMD EPYC).", "Together these used 10 vCPU-minutes."]}}